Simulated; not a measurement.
{"formula": "Ti2Mn2Ir2ZnAl", "space_group": "P-4m2", "property": "plasma frequency and Fermi velocity", "method": {"name": "r²SCAN", "program": "The DFT code and BoltzTraP2 26.3.1", "known_error": "In our tests on 28 metals, its plasma frequencies missed the measured ones by 13% in the median and were mostly too high, most of all in the magnets Fe and FeSn, at 1.7 and 2.6 times the measured."}, "notes": ["BoltzTraP2 interpolated the bands from 392 irreducible k-points. The sums over the Fermi surface are at 300 K, without spin–orbit coupling, averaged over magnetic domains. The plasma frequency is Drude's, unscreened. All electrons are taken to have one mean free path λ, which isn't calculated. Correlations that make electrons heavier are left out.", "These are the figures of the magnetic order that is given, and can change much with that order.", "The remaining notes are on the crystal's structure and ground state.", "r²SCAN can give a metal moments that are too large, or that the real one lacks, and can choose the wrong order."], "structure": {"cell": {"a": 4.408, "c": 5.903}, "sites": [["Ti", "1a", 0, 0, 0], ["Ti", "1c", 0.5, 0.5, 0.5], ["Mn", "2g", 0, 0.5, 0.2431], ["Ir", "2g", 0, 0.5, 0.7433], ["Zn", "1b", 0.5, 0.5, 0], ["Al", "1d", 0, 0, 0.5]], "relaxed_in": "r²SCAN", "starting_structure": "a calculated one from the Open Quantum Materials Database"}, "values": {"plasma_frequency_eV": 1.68, "rms_fermi_velocity_1e5_m_per_s": 1.55, "resistivity_times_mean_free_path_1e-16_ohm_m2": 30.7, "lowest_plasma_frequency_eV": 1.17, "highest_plasma_frequency_eV": 1.88, "resistivity_times_mean_free_path_along_best_axis_1e-16_ohm_m2": 26.0, "resistivity_times_mean_free_path_along_worst_axis_1e-16_ohm_m2": 47.8}, "ground_state": {"method": "r²SCAN", "program": "dft", "energy_above_hull_meV_per_atom": 27, "magnetic_order": "antiferromagnetic"}, "notes_on_the_results": {"notes": ["The plasma frequency is 1.88 eV in the ab plane and 1.17 along c, with a root mean square of 1.68. On their own k-mesh, these sums have 0.65 states per eV and atom at the Fermi level.", "The resistivity times λ is 26.0 × 10⁻¹⁶ Ω m² in the ab plane and 47.8 along c, with a harmonic mean of 30.7."]}, "run_times": {"this_property": ["r²SCAN single point with band energies, 5 runs (16 atoms, 8×8×8 k-mesh, spin-polarised): from 50 s (bands at 65 k-points) to 2.7 min (bands at 320 k-points) on 16 vCPUs (AMD EPYC), summing to 8.5 min.", "BoltzTraP2, band interpolation and Boltzmann transport, 3 runs (16 atoms, 12 bands): from 5 s (166 irreducible k-points) to 6 s (392 irreducible k-points) on 4 vCPUs (AMD EPYC), summing to 17 s.", "Together these used 2.3 vCPU-hours."]}}